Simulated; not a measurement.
{"formula": "KNa2SbSe4", "space_group": "I-42m", "property": "band gap", "method": {"name": "HSE06, without phonons or spin–orbit coupling, but for the values that name the coupling", "program": "dft", "known_error": "In our tests on 150 semiconductors to which it gave 1 to 4 eV, HSE06 missed the measured gap by 0.3 eV on average, and was up to about 1 eV too narrow in ionic ones."}, "notes": ["The change that spin–orbit coupling makes to the gap is from HSE06 made self-consistent with it.", "Coordinates of k are in the reciprocal axes of the conventional cell."], "structure": {"cell": {"a": 7.592, "c": 8.41}, "sites": [["K", "2a", 0, 0, 0], ["Na", "4d", 0, 0.5, 0.25], ["Sb", "2b", 0, 0, 0.5], ["Se", "8i", 0.1928, 0.1928, 0.3364]], "relaxed_in": "r²SCAN+rVV10", "starting_structure": "a calculated one from the Alexandria database"}, "values": {"band_gap_eV": 2.41, "gap_type": "direct", "valence_top_at": "zone-boundary point k = (0, 0, 1)", "conduction_bottom_at": "zone-boundary point k = (0, 0, 1)", "least_direct_gap_eV": 2.41, "band_gap_with_spin_orbit_eV": 2.37, "least_direct_gap_with_spin_orbit_eV": 2.37}, "ground_state": {"method": "r²SCAN+rVV10", "program": "dft", "energy_above_hull_meV_per_atom": 13, "band_gap_eV": 1.77, "band_gap_with_spin_orbit_eV": 1.73, "magnetic_order": "none"}, "run_times": {"this_property": ["HSE06 single point with band energies (8 atoms, 45 k-points, bands at 5 k-points): 31 s on 16 vCPUs (AMD EPYC).", "HSE06 single point (8 atoms, 16 k-points): 9 s on 16 vCPUs (AMD EPYC).", "HSE06+SOC single point (8 atoms, 16 k-points): 30 s on 16 vCPUs (AMD EPYC).", "Together these used 19 vCPU-minutes."]}}